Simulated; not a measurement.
{"formula": "La2RuCuN", "space_group": "P4/mmm", "property": "orbital make-up of the electronic states", "method": {"name": "r²SCAN, with Löwdin's projections of the states", "program": "our DFT code", "known_error": "In our tests on 61 crystals, our DFT code and VASP agreed within 0.05 eV on a centre and 1 point on a share nine times in ten, but another choice of orbitals often changes a share by 10 to 60% of itself, and typically moves a centre by 0.1 eV, or by 0.3 for an early metal's d and 0.7 for a metal's p."}, "notes": ["Our DFT code projects the states on free atoms' orbitals, made orthogonal by Löwdin's method, and our own script averages over energy, so counts and shares are approximate.", "A shell's centre is the mean energy of the middle 80% of its filled states, over all its element's atoms, and its marks are the means around their 10% and 90% points. Its count includes its share of the bonds, so a formally empty shell has one too.", "What a shell has below the lowest energy that is counted, as in the 2s bands of N, O and F, is left out, so its count can be short.", "Energies are from the Fermi level, and states are counted down to −12 eV. A shell may have gaps between its marks, so its centre is a mean and needn't be a level. Weight in a distant band can pull a mark far out, and the centre too.", "Densities of states are of both spins, and are converged to about 5%, except beside narrow peaks and in dips. Those at the Fermi level are averaged over about 0.1 eV, so beside a steep edge they take in its tail.", "The rest of the states lies in shells that aren't named, such as most elements' outer s, or in no orbital, as between the atoms. Most metals' empty p shells aren't projected on, so their neighbours' counts and shares take in part of that weight.", "The d shell of La is wide enough to take in part of the neighbours' states, so its weight in the filled states and at the Fermi level can be too high.", "The f shell of La is empty in the free atom, so its count is mixed in from other states, and its weight in the filled states and at the Fermi level depends much on the projection."], "structure": {"cell": {"a": 5.221, "c": 3.817}, "sites": [["La", "2e", 0, 0.5, 0.5], ["Ru", "1a", 0, 0, 0], ["Cu", "1c", 0.5, 0.5, 0], ["N", "1b", 0, 0, 0.5]], "relaxed_in": "r²SCAN", "starting_structure": "a calculated one from the Alexandria database"}, "values": {"filled_shells": {"La 5d": {"electrons_per_atom": 2.0, "centre_eV": -2.3, "lower_mark_eV": -4.6, "upper_mark_eV": -0.5}, "La 4f": {"electrons_per_atom": 0.2, "centre_eV": -2.05, "lower_mark_eV": -4.7, "upper_mark_eV": -0.3}, "Ru 4d": {"electrons_per_atom": 6.9, "centre_eV": -2.46, "lower_mark_eV": -5.6, "upper_mark_eV": -1.1}, "Cu 3d": {"electrons_per_atom": 9.7, "centre_eV": -2.91, "lower_mark_eV": -3.2, "upper_mark_eV": -2.4}, "N 2p": {"electrons_per_atom": 3.9, "centre_eV": -4.89, "lower_mark_eV": -6.9, "upper_mark_eV": -2.5}}, "states_at_the_fermi_level_per_eV_per_atom": 0.39, "mean_states_per_eV_per_atom_in_ranges_from_the_fermi_level": {"−1.5 to 0 eV": 0.47, "−0.3 to 0 eV": 0.38, "0 to 0.3 eV": 0.57, "0 to 1.5 eV": 0.87}, "shares_at_the_fermi_level_percent": {"La 5d": 47, "Ru 4d": 18, "La 4f": 7, "N 2p": 3, "Cu 3d": 3, "the rest": 22}, "states_at_the_fermi_level_per_eV_per_atom_of_its_element": {"La 5d": 0.45, "La 4f": 0.064, "Ru 4d": 0.35, "Cu 3d": 0.062, "N 2p": 0.063}}, "ground_state": {"method": "r²SCAN", "program": "our DFT code", "energy_above_hull_meV_per_atom": 110, "magnetic_order": "none"}, "notes_on_the_results": {"notes": ["Within 1.5 eV of the Fermi level the density of states, per eV and atom and averaged over about 0.1 eV, is highest (1.19) at +1.30 eV. Within 1.5 eV of the Fermi level it is lowest (0.36) at −0.05 eV."]}, "run_times": {"this_property": ["Our DFT code, r²SCAN single point with density of states (5 atoms, 441 k-points, 2,873-point k-mesh for the density of states): 19 s on 4 vCPUs (AMD EPYC)."]}}